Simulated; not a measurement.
{"formula": "C18H8F16I2N4", "space_group": "P-1", "property": "spin–orbit splittings at the band edges", "method": {"name": "r²SCAN with spin–orbit coupling", "program": "dft", "known_error": "In our tests on 11 semiconductors with no atom heavier than tellurium, r²SCAN's split-off energies were typically 5% under the measured ones (in Carrier and Wei, arXiv:cond-mat/0403409), while its gaps are usually too narrow, and its spin splittings have had only one test against measurement (Sakano et al., arXiv:1205.3005)."}, "notes": ["The bands, and so the gap, were made self-consistent with spin–orbit coupling, with no atom moved.", "The crystal has an inversion, which with time reversal keeps every level twofold, so no band's spins are split.", "Coordinates of k are in the reciprocal axes of the conventional cell."], "caution": "The crystal's structure or ground state is in some doubt; see the notes after the results.", "structure": {"cell": {"a": 5.023, "b": 8.413, "c": 13.517, "alpha": 81.77, "beta": 86.5, "gamma": 87.98}, "sites": [["C", "2i", -0.003, 0.3625, 0.3266], ["C", "2i", 0.1056, 0.8051, 0.5273], ["C", "2i", 0.0942, 0.2565, 0.5213], ["C", "2i", 0.1984, 0.4335, 0.3688], ["C", "2i", 0.2479, 0.3786, 0.4686], ["C", "2i", 0.3409, 0.9124, 0.1885], ["C", "2i", 0.3878, 0.6852, 0.0741], ["C", "2i", 0.4278, 0.4471, 0.9672], ["C", "2i", 0.471, 0.2098, 0.8591], ["H", "2i", 0.0463, 0.6013, 0.7511], ["H", "2i", 0.1304, 0.2129, 0.5987], ["H", "2i", 0.2329, 0.8985, 0.4883], ["H", "2i", 0.3157, 0.5276, 0.3261], ["N", "2i", 0.1526, 0.7541, 0.6229], ["N", "2i", 0.4453, 0.4382, 0.5226], ["I", "2i", 0.4409, 0.9358, 0.7273], ["F", "2i", 0.1578, 0.8286, 0.2507], ["F", "2i", 0.1826, 0.6115, 0.1296], ["F", "2i", 0.2113, 1.0049, 0.1164], ["F", "2i", 0.2242, 0.3738, 0.023], ["F", "2i", 0.2768, 0.1295, 0.9157], ["F", "2i", 0.2918, 0.7829, 0.9963], ["F", "2i", 0.3612, 0.3081, 0.7834], ["F", "2i", 0.3314, 0.545, 0.8891]], "relaxed_in": "r²SCAN+rVV10", "starting_structure": "a measured one from the Crystallography Open Database"}, "values": {"r²SCAN_gap_without_the_coupling_eV": 2.0, "r²SCAN_gap_with_the_coupling_eV": 2.0, "valence_top_at": "near k = (0.38, 0.08, −0.33)", "conduction_bottom_at": "zone-boundary point k = (0, 0, 0.5)", "valence_spin_splitting_meV": 0, "valence_spin_splitting_coefficient_α_eV_Å": 0, "conduction_spin_splitting_meV": 0, "conduction_spin_splitting_coefficient_α_eV_Å": 0}, "ground_state": {"method": "r²SCAN+rVV10", "program": "dft", "energy_above_hull_meV_per_atom": 315, "magnetic_order": "none"}, "notes_on_the_results": {"notes": ["Without the coupling, neither edge is a threefold level that lies clear of the other bands, so no split-off energy is given.", "The remaining notes are on the crystal's structure and ground state.", "Its volume ends 6% smaller than in the measured structure from which it began. The calculation leaves out thermal and zero-point expansion.", "In our tests on crystals of molecules, so narrow a gap in r²SCAN+rVV10 was typically 25 to 40% narrower than HSE06's, which may itself be too narrow."]}, "run_times": {"this_property": ["r²SCAN single point, 2 runs (48 atoms): 11 s (20 k-points) and 17 s (96 k-points) on 16 vCPUs.", "r²SCAN single point with band energies, 2 runs (48 atoms, 20 k-points): 9 s (bands at 22 k-points) and 30 s (bands at 78 k-points) on 16 vCPUs (AMD EPYC).", "r²SCAN+SOC single point with band energies (48 atoms, 20 k-points, with a search for the band edges over many further k-points): 74 s on 16 vCPUs (Intel Xeon).", "Together these used 38 vCPU-minutes."]}}